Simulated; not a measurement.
{"formula": "Mg3CdSe4", "space_group": "P-43m", "property": "surface energy and band edges", "of": {"face": "(2 1 0)", "termination": "half a plane of MgCd, with 2 Se at 0.65 Å beneath it as cut"}, "method": {"name": "r²SCAN+rVV10 on a slab, with HSE06 for the band edges that are marked so", "program": "dft", "known_error": "In our tests on ten faces, ionisation energies were on average 0.4 eV off in HSE06 and 0.8 in r²SCAN, and up to 1.1 and 1.7 too low (MgO), and seven faces' affinities 0.3 and 0.4 eV off on average, and up to 0.9 and 1.2; the surface energy is untested."}, "notes": ["The band edges are the crystal's own, and leave out the face's states in the gap.", "The cut leaves half of one plane on each side, and a face that ends in a whole plane can have very different values.", "The cut breaks 7.5 Mg–Se (2.57 Å) and 2.5 Cd–Se (2.64 Å) bonds per nm², for the two new faces together.", "The slab is bare and stoichiometric. A learned potential (PET-OMat) chose its cut and starting positions, from which r²SCAN+rVV10 relaxed it, with its middle held. A reconstruction may have been missed.", "The remaining notes are on the crystal's structure and ground state.", "The gap in r²SCAN+rVV10 is typically 20 to 30% too narrow, by our tests."], "caution": "Some of these results are doubtful; see the notes after them.", "structure": {"cell": {"a": 5.97}, "sites": [["Mg", "3c", 0, 0.5, 0.5], ["Cd", "1a", 0, 0, 0], ["Se", "4e", 0.2556, 0.2556, 0.2556]], "relaxed_in": "r²SCAN+rVV10", "starting_structure": "a calculated one, made by putting other elements into a structure from the Materials Project or the Crystallography Open Database and relaxing it with the learned potential PET-OMat", "slab": {"atoms": 96, "thickness_A": 16.0, "surface_cell": {"a": 11.94, "b": 13.35, "gamma": 90.0}}}, "values": {"surface_energy_J_per_m2": 0.81, "ionisation_energy_eV": 6.52, "electron_affinity_eV": 3.91, "ionisation_energy_hse06_eV": 6.81, "electron_affinity_hse06_eV": 3.78, "gap_at_face_eV": 2.25, "filled_surface_states_above_valence_top_eV": 0.35, "tensile_surface_stress_averaged_over_directions_N_per_m": 0.5, "outer_atoms_move_out_from_slab_middle_A": {"Cd": -0.58, "Mg": -1.35}}, "ground_state": {"method": "r²SCAN+rVV10", "program": "dft", "energy_above_hull_meV_per_atom": 19, "magnetic_order": "none"}, "notes_on_the_results": {"notes": ["Relaxing forms new Cd–Se bonds of 2.64 Å in place of severed ones.", "It moves Mg atoms by up to 2.6 Å, so the values are of a face that has rearranged, and may no longer end as it was cut.", "The surface energy isn't converged with thickness: a thinner slab gives 0.89 J/m².", "The gap at the face isn't converged with thickness: a thinner slab's is at most 1.43 eV.", "The surface stress isn't converged with thickness: a thinner slab gives 0.3 N/m.", "Another cut of this face gives 0.8 J/m²."]}, "run_times": {"this_property": ["The learned potential PET-OMat, first guess at the structure, which DFT may not use (8 atoms): 9 s on 4 vCPUs (AMD EPYC).", "The learned potential PET-OMat, screening and relaxations of candidate slabs, 3 runs (at most 128 atoms): from 3.4 min (1 face) to 3.7 min (9 faces) on 16 vCPUs (AMD EPYC), summing to 11 min.", "r²SCAN+rVV10 single point, 11 runs (cell with vacuum): from 18 s (32 atoms, 16 k-points) to 3.3 min (48 atoms, 50 k-points) on 16 vCPUs (AMD EPYC), summing to 11 min.", "r²SCAN+rVV10 single point, 9 runs: from 9 s (8 atoms, 80 k-points) to 55 s (8 atoms, 1,250 k-points) on 4 vCPUs, summing to 3.5 min.", "r²SCAN+rVV10 relaxation in a fixed cell (24 atoms, 6 k-points, cell with vacuum, 5 steps): 71 s on 4 vCPUs (Intel Xeon 6975P-C).", "r²SCAN+rVV10 relaxation in a fixed cell, 7 runs (cell with vacuum): from 18 s (24 atoms, 9 k-points, 4 steps) to 5.7 min (96 atoms, 4 k-points, 14 steps) on 16 vCPUs (AMD EPYC), summing to 13 min.", "r²SCAN+rVV10 single point with band energies, 4 runs (cell with vacuum): from 38 s (32 atoms, 16 k-points, bands at 20 k-points) to 5.2 min (96 atoms, 4 k-points, bands at 12 k-points) on 16 vCPUs (AMD EPYC), summing to 12 min.", "r²SCAN+rVV10 single point with band energies, 2 runs (8 atoms, bands at 1 k-point): 7 s (32 k-points) and 10 s (54 k-points) on 4 vCPUs (AMD EPYC).", "HSE06 single point (8 atoms, 54 k-points): 16 s on 16 vCPUs (AMD EPYC).", "HSE06 single point, 2 runs (24 atoms, cell with vacuum): 5.3 min (9 k-points) and 8.6 min (6 k-points) on 16 vCPUs (AMD EPYC).", "HSE06 single point, 2 runs (64 atoms, 2 k-points, cell with vacuum): 12 to 45 min each on 32 vCPUs.", "Together these used 47 vCPU-hours.", "These runs were for 5 cuts of its faces together."]}}